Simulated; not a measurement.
{"formula": "Sr4SiAs4", "space_group": "P-43n", "property": "electric field gradients and quadrupole couplings", "method": {"name": "r²SCAN+rVV10", "program": "dft", "known_error": "In our tests on 74 crystals, 83 quadrupole couplings of various elements lay typically 10% from the measured ones, and within 25% four times in five, though small ones can be far off."}, "notes": ["The gradients are for atoms at rest. Vzz is the tensor's principal value of largest size. A coupling is the size of eQVzz/h, for the isotope's tabulated quadrupole moment Q (Stone, IAEA, INDC(NDS)-0833, 2021). A site's number counts its element's sites in the structure's order.", "The remaining notes are on the crystal's structure and ground state.", "The gap in r²SCAN+rVV10 is typically 20 to 30% too narrow, by our tests."], "values": {"sites": {"Sr1": {"Vzz_1e21_V_per_m2": -1.19, "asymmetry": 0.0, "isotope": "87Sr", "quadrupole_coupling_size_MHz": 8.8, "highest_NQR_line_MHz": 1.47}, "Sr2": {"Vzz_1e21_V_per_m2": 0.84, "asymmetry": 0.69, "isotope": "87Sr", "quadrupole_coupling_size_MHz": 6.16, "highest_NQR_line_MHz": 0.986}, "Si1": {"Vzz_1e21_V_per_m2": 0.0}, "Si2": {"Vzz_1e21_V_per_m2": 0.155, "asymmetry": 0.0}, "As1": {"Vzz_1e21_V_per_m2": 16.4, "asymmetry": 0.0, "Vzz_axis": "along ⟨111⟩ (towards a neighbouring Si)", "isotope": "75As", "quadrupole_coupling_size_MHz": 124, "highest_NQR_line_MHz": 61.8}, "As2": {"Vzz_1e21_V_per_m2": 17.7, "asymmetry": 0.08, "Vzz_axis": "towards a neighbouring Si", "isotope": "75As", "quadrupole_coupling_size_MHz": 133, "highest_NQR_line_MHz": 66.6}}}, "structure": {"cell": {"a": 12.713}, "sites": [["Sr", "8e", 0.1447, 0.1447, 0.1447], ["Sr", "24i", 0.0963, 0.3556, 0.8678], ["Si", "2a", 0, 0, 0], ["Si", "6c", 0.25, 0.5, 0], ["As", "8e", 0.3922, 0.3922, 0.3922], ["As", "24i", 0.1059, 0.3517, 0.6166]], "relaxed_in": "r²SCAN+rVV10", "starting_structure": "a calculated one from the Materials Project"}, "ground_state": {"method": "r²SCAN+rVV10", "program": "dft", "energy_above_hull_meV_per_atom": 0, "magnetic_order": "none"}, "notes_on_the_results": {"notes": ["By Löwdin's projections, As1's p orbital along the axis of Vzz holds 1.10 electrons, and the two across it 1.44 each on average; As2's p orbital along the axis of Vzz holds 1.09 electrons, and the two across it 1.44 each on average. These counts move charge from anions to cations, so they compare only between sites with like neighbours, and to about 0.03 electron. In our tests such counts followed large changes of a gradient, but not always those of about 10%."]}, "run_times": {"this_property": ["r²SCAN+rVV10 single point with electric field gradients (72 atoms, 3×3×3 k-mesh): 71 s on 16 vCPUs (AMD EPYC).", "r²SCAN+rVV10 single point (72 atoms, 3×3×3 k-mesh): 99 s on 16 vCPUs (AMD EPYC).", "Together these used 45 vCPU-minutes."]}}